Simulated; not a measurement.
{"formula": "PdAsSe", "space_group": "P2_13", "property": "plasma frequency and Fermi velocity", "method": {"name": "r²SCAN", "program": "The DFT code and BoltzTraP2 26.3.1", "known_error": "In our tests on 28 metals, its plasma frequencies missed the measured ones by 13% in the median and were mostly too high, most of all in the magnets Fe and FeSn, at 1.7 and 2.6 times the measured."}, "notes": ["BoltzTraP2 interpolated the bands from 69 irreducible k-points. The sums over the Fermi surface are at 300 K, without spin–orbit coupling. The plasma frequency is Drude's, unscreened. All electrons are taken to have one mean free path λ, which isn't calculated. Correlations that make electrons heavier are left out."], "caution": "The crystal's structure or ground state is in some doubt; see the notes after the results.", "values": {"plasma_frequency_eV": 3.52, "rms_fermi_velocity_1e5_m_per_s": 4.06, "resistivity_times_mean_free_path_1e-16_ohm_m2": 17.9}, "structure": {"cell": {"a": 6.142}, "sites": [["Pd", "4a", 0.2422, 0.2422, 0.2422], ["As", "4a", 0.6348, 0.6348, 0.6348], ["Se", "4a", 0.8628, 0.8628, 0.8628]], "relaxed_in": "r²SCAN", "starting_structure": "a measured one from the Crystallography Open Database"}, "ground_state": {"method": "r²SCAN", "program": "dft", "energy_above_hull_meV_per_atom": 0, "magnetic_order": "none"}, "notes_on_the_results": {"notes": ["The remaining notes are on the crystal's structure and ground state.", "Learned potentials relaxed some other structures of this formula and put them higher, and DFT didn't calculate them, so one may still be lower."]}, "run_times": {"this_property": ["r²SCAN single point with band energies (12 atoms, 250 k-points, bands at 35 k-points): 27 s on 4 vCPUs (AMD EPYC).", "r²SCAN single point with band energies, 2 runs (12 atoms, 250 k-points): 13 s (bands at 69 k-points) and 34 s (bands at 320 k-points) on 16 vCPUs (AMD EPYC).", "BoltzTraP2, band interpolation and Boltzmann transport, 2 runs (12 atoms, 4 bands): 2 s (35 irreducible k-points) and 2 s (69 irreducible k-points) on 4 vCPUs (AMD EPYC).", "Together these used 15 vCPU-minutes."]}}